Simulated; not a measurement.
{"formula": "LaV(PO4)2", "space_group": "C2", "property": "surface energy and band edges", "of": {"face": "(1 0 1)", "termination": "4 O, with P at 0.56 Å beneath it as cut"}, "method": {"name": "r²SCAN+U (U = 1 eV on V) on a slab", "program": "dft", "known_error": "Magnets with a gap are untested, and on ten faces of other crystals ionisation energies were on average 0.8 eV too low in r²SCAN and 0.4 eV off in HSE06, and up to 1.7 and 1.1 too low. No slab in those tests had a U."}, "notes": ["The slab was started in the crystal's magnetic order, and no other was tried at the face.", "The moments are sizes, for each element's outermost atoms, however deep those lie. Each is within a sphere whose radius is about 0.4 of its atom's shortest bond, so a change in that bond at the face changes the value by that alone.", "The cut breaks 10.3 La–O (2.47 to 2.78 Å) and 3.4 V–O (1.92 Å) bonds per nm², for the two new faces together.", "The slab is bare and stoichiometric. A learned potential (PET-OMat) chose its cut and starting positions, from which r²SCAN+U relaxed it, with its middle held. A reconstruction may have been missed.", "The remaining notes are on the crystal's structure and ground state.", "In our tests on oxides, the gap in r²SCAN with a U missed measured ones by 0.5 eV on average, and was about as often too wide as too narrow.", "r²SCAN+U can choose the wrong magnetic order, or give one to a crystal that really has none."], "caution": "Some of these results are doubtful; see the notes after them.", "structure": {"cell": {"a": 7.942, "b": 5.236, "c": 7.281, "beta": 93.92}, "sites": [["La", "2a", 0, 0, 0], ["V", "2b", 0, 0.9639, 0.5], ["P", "4c", 0.1313, 0.4598, 0.2787], ["O", "4c", 0.0088, 0.2313, 0.2969], ["O", "4c", 0.0345, 0.7161, 0.2805], ["O", "4c", 0.1997, 0.4249, 0.087], ["O", "4c", 0.2385, 0.9528, 0.5599]], "relaxed_in": "r²SCAN+U (U = 1 eV on V)", "starting_structure": "a calculated one from the Alexandria database", "slab": {"atoms": 144, "thickness_A": 15.5, "surface_cell": {"a": 10.47, "b": 11.14, "gamma": 90.0}}}, "values": {"surface_energy_J_per_m2": 0.81, "ionisation_energy_eV": 5.74, "electron_affinity_eV": 4.01, "gap_at_face_eV": 1.73, "tensile_surface_stress_averaged_over_directions_N_per_m": 2.5, "outer_atoms_move_out_from_slab_middle_A": {"O": {"least": -0.27, "greatest": -0.01}}, "moment_within_spheres_of_topmost_atoms_μB": {"V": 1.5}, "their_moment_within_spheres_in_the_crystal_μB": {"V": 1.51}}, "ground_state": {"method": "r²SCAN+U", "program": "dft", "energy_above_hull_meV_per_atom": 22, "magnetic_order": "antiferromagnetic"}, "notes_on_the_results": {"notes": ["Relaxing moves O atoms by up to 1.4 Å, so the values are of a face that has rearranged, and may no longer end as it was cut.", "A calculation of the band edges in HSE06 failed.", "In the slab's middle, the orbitals that have a U started from the crystal's own filling. Near its faces they went on from a thinner slab's, which had started from that too. The free atoms were slightly shaken. Some or all of the outer V ions ended in another filling than the crystal's. The outer ions' other fillings weren't searched, and one may lie lower."]}, "run_times": {"this_property": ["The learned potential PET-OMat, first guess at the structure, which DFT may not use (24 atoms): 14 s on 4 vCPUs (AMD EPYC).", "The learned potential PET-OMat, screening and relaxations of candidate slabs, 3 runs (at most 96 atoms): from 3.4 min (1 face) to 19 min (12 faces) on 16 vCPUs (AMD EPYC), summing to 25 min.", "r²SCAN+U relaxation in a fixed cell, 8 runs (spin-polarised): from 34 s (24 atoms, 40 k-points, 6 steps) to 9.2 min (144 atoms, 4 k-points, cell with vacuum, 9 steps) on 16 vCPUs, summing to 33 min.", "r²SCAN+U single point, 10 runs (spin-polarised): from 14 s (24 atoms, 40 k-points) to 2.9 min (120 atoms, 9 k-points, cell with vacuum) on 16 vCPUs (AMD EPYC), summing to 12 min.", "r²SCAN+U single point with band energies, 3 runs (spin-polarised): from 9 s (24 atoms, 32 k-points, bands at 1 k-point) to 6.5 min (144 atoms, 4 k-points, bands at 14 k-points, cell with vacuum) on 16 vCPUs (AMD EPYC), summing to 13 min.", "HSE06 single point (24 atoms, 32 k-points, spin-polarised): 59 s on 16 vCPUs (AMD EPYC).", "HSE06 single point (72 atoms, 4 k-points, spin-polarised, cell with vacuum): 92 min on 32 vCPUs (AMD EPYC).", "HSE06 single point, unfinished (96 atoms, 4 k-points, spin-polarised, cell with vacuum): 5.0 h on 32 vCPUs (AMD EPYC).", "Together these used 231 vCPU-hours.", "These runs were for 3 cuts of its faces together."]}}